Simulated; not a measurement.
{"formula": "Li2W2O7", "space_group": "P-1", "property": "point defect", "of": {"defect": "Nb on W's site", "site": ["W", "2i", 0.1873, 0.9507, 0.8354]}, "method": {"name": "DD-RSH-CAM supercell at one k-point, with the atoms held where r²SCAN left them after a search in PBEsol, and corrected for its size", "program": "VASP 6.6.1, with our DFT code for the band gap and the permittivities, and pydefect 0.10.1 for the correction", "known_error": "Four deep acceptors' levels were 0.4 to 1.2 eV deeper than measured."}, "notes": ["VASP then ran DD-RSH-CAM on five of the defect's structures and on the perfect cell, with the atoms held. Those are the states that were stable in r²SCAN or might become so, with any other spin that lay lowest in PBEsol but that neither of the two could hold, and the hybrid hasn't tested any other charge. The valence-band top is the perfect cell's highest level, moved by r²SCAN's step from its k-point to the true top, and the gap of 6.9 eV is DD-RSH-CAM's by our DFT code. These values leave out spin–orbit coupling, which narrows the ground state's gap by 0.03 eV. DD-RSH-CAM's share of exact exchange falls from 100% at short range to 29% at long range, which is the inverse of the crystal's electronic permittivity, and is half way between at 0.4 Å. Where a band edge is made of d levels whose shell isn't full, DD-RSH-CAM's gap can be far too wide: by 1 to 3 eV in the monoxides from MnO to NiO (Liu et al., 2020, J. Phys.: Condens. Matter 32, 015502). In our tests it is 0.7 eV too wide in TiO₂, whose shell is empty, and in LiCoO₂, whose cobalt has no moment, it is 6.5 eV where HSE06 gives 4.2.", "Where Nb has a partly filled d or f shell, its levels are less sure, since its structures and spins come from semilocal functionals, and a hybrid too can misplace such a shell.", "This Nb has no valence electron left to give once the defect's charge is −1, so at +1 the further holes are on the host's atoms. Only the nearest neighbours are listed, so longer bonds may be left out.", "The remaining notes are on the crystal's structure and ground state.", "In a wide-gap oxide of Ti, V, Nb, Ta, Mo or W, the gap in r²SCAN is typically 0 to 15% below the measured edge of absorption, by our tests."], "caution": "Some of these results are doubtful; see the notes after them.", "structure": {"cell": {"a": 5.06, "b": 7.049, "c": 8.33, "alpha": 69.66, "beta": 77.44, "gamma": 84.82}, "sites": [["Li", "2i", 0.3093, 0.2394, 0.4046], ["Li", "2i", 0.1409, 0.5024, 0.7666], ["W", "2i", 0.1873, 0.9507, 0.8354], ["W", "2i", 0.3017, 0.7466, 0.3221], ["O", "2i", 0.0497, 0.1063, 0.6323], ["O", "2i", 0.0799, 0.7118, 0.8679], ["O", "2i", 0.1801, 0.9144, 0.0749], ["O", "2i", 0.1789, 0.5217, 0.3201], ["O", "2i", 0.3553, 0.6868, 0.5362], ["O", "2i", 0.3529, 0.2522, 0.7999], ["O", "2i", 0.4607, 0.0623, 0.266]], "relaxed_in": "r²SCAN", "starting_structure": "a calculated one from the Materials Project"}, "values": {"host_band_gap_eV": 6.88, "stable_charges": [2, 1, 0, -1], "transition_levels": [{"charges": "+2/+1", "above_valence_band_eV": 2.1, "below_conduction_band_eV": 4.78}, {"charges": "+1/0", "above_valence_band_eV": 2.65, "below_conduction_band_eV": 4.23}, {"charges": "0/-1", "above_valence_band_eV": 2.76, "below_conduction_band_eV": 4.12}]}, "ground_state": {"method": "r²SCAN", "program": "our DFT code", "energy_above_hull_meV_per_atom": 0, "magnetic_order": "none"}, "notes_on_the_results": {"notes": ["Charges from +3 to −1 were calculated, in a supercell of 88 atoms whose images lie 9.6 Å apart. There, at one mean-value k-point, away from Γ, VASP relaxed 17 defect structures with PBEsol, and then, with r²SCAN, the best at each charge that the defect held. A relaxation stops, often at its first step in the second functional, once it is predicted to gain under 4 meV more in the first or 8 meV in the second, and that gain is counted. One that runs out of steps may have up to 50 meV left. The size correction (after Kumagai and Oba) uses a static permittivity of 5.9 to 11.6 by axis. Of two sites it is on the one that is lowest at a charge of −1, by 0.29 eV in PBEsol. Its other charges were started only there, and on another site its levels may differ.", "As the Fermi level rises through the gap, the defect's charge goes from +2 to +1, then 0, then −1. (+2/+1) lies 2.10 eV above the valence-band top and 4.78 eV below the conduction-band bottom. (+1/0) lies 2.65 eV above the valence-band top and 4.23 eV below the conduction-band bottom. (0/−1) lies 2.76 eV above the valence-band top and 4.12 eV below the conduction-band bottom.", "Counting from the valence-band top, the study from r²SCAN's energies, in HSE06's gap of 5.1 eV, has (+2/+1) at 0.79 eV; (+1/0) unsettled at 1.00 eV; (0/−1) at 1.63 eV. That puts (+2/+1) 4.32 eV and (0/−1) 3.48 eV below HSE06's conduction-band bottom. That study's energy at a charge of 0 isn't plain r²SCAN's, whose self-interaction tends to spread a carrier. The trapped hole's energy is taken from its orbital, as calculated in the same structure without that carrier.", "At a charge of −1, it has 4 O at 1.79 to 2.02 Å, where W had 4 O at 1.73 to 1.91 Å. At a charge of 0, with one unpaired electron and 59% of the atoms' spin on one O, it has 4 O at 1.80 to 2.00 Å, where W had 4 O at 1.73 to 1.91 Å, and one Li atom has moved 0.7 Å towards the defect's site. At a charge of +1, it has 6 O at 1.94 to 2.08 Å, where W had 5 O at 1.73 to 2.12 Å, and one O atom has moved 1.0 Å off its site, and two O have formed a bond of 1.50 Å. At a charge of +2, with one unpaired electron and 93% of the atoms' spin on two O, it has 6 O at 1.91 to 2.21 Å, where W had 5 O at 1.73 to 2.12 Å, and lies 0.4 Å off the site, and one O atom has moved 1.2 Å off its site, and two O have formed a bond of 1.34 Å.", "At a charge of +2, DD-RSH-CAM leaves a force of 1.8 eV/Å, net of any in the perfect cell, on an atom, so that state might gain up to some tenths of an eV by relaxing. With self-interaction taken out, the study in r²SCAN traps a hole 1.63 eV from the valence-band top, at a charge of 0. Methods can differ by half an eV or more on such a carrier, even on one structure.", "The charge 0 is stable by only 0.05 eV, which is within this method's error, so it may not be stable at all. In the study in r²SCAN, the last hole at a charge of +2 and +1 is bound hardly more deeply, if at all, than one that traps itself in the perfect crystal, which gains 0.91 eV with its self-interaction avoided. So it may belong or pass to the host, and those charges may not be stable.", "The remaining notes are on the crystal's structure and ground state.", "The crystal's relaxation moved far from the starting structure."]}, "run_times": {"this_property": ["Our DFT code, r²SCAN DFPT permittivity and Born charges with their ground state (22 atoms, 45 k-points, further k-points of its own for the field's response): 15 s on 16 vCPUs (AMD EPYC).", "Our DFT code, RPA@r²SCAN dielectric matrix at one q-point with its ground state (22 atoms, 2 k-points, 1,134 empty bands, 150 eV screening cutoff): 20 s on 16 vCPUs (AMD EPYC).", "Our DFT code, DD-RSH-CAM single point (22 atoms, 24 k-points): 59 s on 16 vCPUs (AMD EPYC).", "Our DFT code, DD-RSH-CAM's screened stand-in single point with band energies (22 atoms, 24 k-points, bands at 4 k-points): 1.9 min on 16 vCPUs (AMD EPYC).", "Our DFT code, r²SCAN single point (22 atoms, 45 k-points): 18 s on 4 vCPUs (AMD EPYC).", "Our DFT code, HSE06 single point with band energies (22 atoms, 24 k-points, bands at 4 k-points): 87 s on 16 vCPUs (AMD EPYC).", "Our DFT code, r²SCAN single point with band energies (22 atoms, 72 k-points, bands at 4 k-points): 10 s on 16 vCPUs (AMD EPYC).", "Our DFT code, r²SCAN DFPT Γ-point phonons, permittivity and Born charges with their ground state (22 atoms, 45 k-points, further k-points of its own for the field's response): 45 s on 16 vCPUs (AMD EPYC).", "pydefect, finite-size charge corrections, 32 runs: 2 to 3 s each on 4 vCPUs, summing to 86 s.", "Its runs, timed or not, include those on the perfect crystal, and the semilocal search for the defect's structures."]}}